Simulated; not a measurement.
{"formula": "MnF5", "space_group": "Pnma", "property": "Bader charges", "method": {"name": "r²SCAN+U+rVV10 (U = 1.7 eV on Mn), with Bader's analysis of the density", "program": "our DFT code", "known_error": "In our tests on over 100 crystals, our DFT code's and VASP's mean charges of an element differed by 0.01 e in the median, and by about 0.3 e at most, in perchlorates, where our DFT code's match a calculation with all the electrons."}, "notes": ["Sites are numbered by element in the order of the structure's list, and are given only where an element's atoms differ by 0.05 e or more.", "A Bader charge is not an oxidation state: in a salt it's usually smaller, and in an alloy it also counts how the atoms share the space.", "Our own script averages the atoms' charges, and gives any maximum of the density on a bond between two like atoms of a non-metal or metalloid to those atoms.", "The remaining notes are on the crystal's structure and ground state.", "In our tests on five chlorides and bromides, the gap in r²SCAN with a U was up to 1.5 eV too narrow. We have tested no fluoride, whose gap may be several eV too narrow.", "r²SCAN+U+rVV10 can choose the wrong magnetic order, or give one to a crystal that really has none."], "caution": "The crystal's structure or ground state is in some doubt; see the notes after the results.", "structure": {"cell": {"a": 5.25, "b": 7.877, "c": 7.502}, "sites": [["Mn", "4c", 0.264, 0.25, 0.0783], ["F", "4c", 0.0888, 0.25, 0.3047], ["F", "4c", 0.4257, 0.25, 0.8833], ["F", "4c", 0.4804, 0.25, 0.5305], ["F", "8d", 0.2273, 0.536, 0.6191]], "relaxed_in": "r²SCAN+U+rVV10 (U = 1.7 eV on Mn)", "starting_structure": "a guess, made by putting other elements into another crystal's structure, and relaxing or resizing it with learned potentials"}, "values": {"mean_charges_e": {"Mn": 2.35, "F": -0.47}, "charges_of_unlike_sites_e": {"F1": -0.63, "F2": -0.42, "F3": -0.45, "F4": -0.43}, "mean_basin_volumes_Å3": {"Mn": 5.9, "F": 14.2}}, "ground_state": {"method": "r²SCAN+U+rVV10", "program": "our DFT code", "energy_above_hull_meV_per_atom": 74, "magnetic_order": "ferromagnetic"}, "notes_on_the_results": {"notes": ["The remaining notes are on the crystal's structure and ground state.", "Another structure of this formula, one built by analogy with a form of CrF₅, in space group Pbcm, lies 16 meV per atom below the crystal."]}, "run_times": {"this_property": ["Our DFT code, r²SCAN+U+rVV10 single point with Bader charges (24 atoms, 128 k-points, spin-polarised): 40 s on 16 vCPUs (AMD EPYC)."]}}